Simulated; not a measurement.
{"formula": "LiNbO3", "space_group": "R3c", "property": "point defect", "of": {"defect": "Ni on Nb's site"}, "method": {"name": "r²SCAN supercell at one k-point, searched from several starting structures in PBEsol, corrected for its size, and set against HSE06's band edges", "program": "VASP 6.6.1, with our DFT code for the band edges and the permittivity, and pydefect 0.10.1 for the correction", "known_error": "Twenty-nine levels of Ti to Cu, nearly all in tetrahedral semiconductors, were 0.2 eV from measured ones on average, but both in gaps of over 3.5 eV were 0.8 too high; formation energies were 0.5 eV off for Schottky and Frenkel pairs, nearly all in halides, and a like calculation of neutral oxygen vacancies was 0.8 eV off. This method failed a later check on 3d metals on a host atom's site, though it would have passed without the cases in Ge. It missed 8 of 35 measured levels, and we allowed at most a fifth. With each missed one put at a band edge, it was off by 19% of the gap on average, and a guess of mid-gap by 23%. That leaves out 10 more, which it hadn't been run for. Of the 19 in hosts other than Ge it missed 1, and was off by 10%, against that guess's 24%."}, "notes": ["Charges from +3 to −4 were calculated, in a supercell of 80 atoms whose images lie 10.3 Å apart. There, at one mean-value k-point, away from Γ, VASP relaxed 53 defect structures with PBEsol, and then, with r²SCAN, the best at each charge that the defect held. A relaxation stops, often at its first step in the second functional, once it is predicted to gain under 4 meV more in the first or 8 meV in the second, and that gain is counted. One that runs out of steps may have up to 50 meV left. The size correction (after Kumagai and Oba) uses a static permittivity of 24 to 39 by axis.", "Only the nearest neighbours are listed, so longer bonds may be left out.", "The remaining notes are on the crystal's structure and ground state.", "In a wide-gap oxide of Ti, V, Nb, Ta, Mo or W, the gap in r²SCAN is typically 0 to 15% below the measured edge of absorption, by our tests."], "caution": "Some of these results are doubtful; see the notes after them.", "structure": {"cell": {"a": 5.137, "c": 13.885}, "sites": [["Li", "6a", 0, 0, 0], ["Nb", "6a", 0, 0, 0.2178], ["O", "18b", 0.0448, 0.3436, 0.2808]], "relaxed_in": "r²SCAN", "starting_structure": "a measured one from the Crystallography Open Database"}, "values": {"stable_charges": null, "transition_levels": null}, "ground_state": {"method": "r²SCAN", "program": "our DFT code", "energy_above_hull_meV_per_atom": 0, "magnetic_order": "none"}, "notes_on_the_results": {"notes": ["The band edges are HSE06's, by our DFT code, 5.0 eV apart. Aligned by the mean electrostatic potential, HSE06's valence-band top lies 0.72 eV below r²SCAN's, and its conduction-band bottom 0.37 eV above r²SCAN's, whose gap is 3.94 eV with the supercell's settings. Unless it is said below, a deep level stays put while those edges move, so its depth changes by that edge's shift.", "The defect's levels aren't settled, since at a charge of +1 a run didn't finish or didn't settle.", "The study goes on without counting those runs of the defect, so none of the numbers below is settled. That leaves no calculated state at a charge of +1, though one there may be stable. It may lie far lower, so any formation energy below may be far too high, and any charge beyond those that were calculated is a guess. As the Fermi level rises through the gap, the defect's charge goes from +3 to +2, then −1, then −2, then −3, then −4. (+3/+2) lies 0.33 eV above the valence-band top and 4.71 eV below the conduction-band bottom. (+2/−1) isn't settled: at a charge of +1, a state that holds its electron may be missing. Whatever that state's energy, the charges +2 and 0 cross 1.52 eV above the valence-band top and 3.51 eV below the conduction-band bottom. The charge of −1 may not be stable at all, since the state at a charge of +1 may lie lower. (−1/−2) lies 2.23 eV above the valence-band top and 2.80 eV below the conduction-band bottom. (−2/−3) lies 2.31 eV above the valence-band top and 2.73 eV below the conduction-band bottom. (−3/−4) lies 4.82 eV above the valence-band top and 0.21 eV below the conduction-band bottom. At a charge of −4 the electron has a wide orbital made of the band's own states, so that electron's energy is counted from the conduction-band bottom, and moves with it from r²SCAN to HSE06. But one of the defect's orbitals is on the border between those that move with their band edge and those that don't, which leaves its level (−3/−4) unsettled.", "At a charge of −3, with two unpaired electrons and 82% of the atoms' spin on one Ni, it has 6 O at 2.01 to 2.08 Å, where Nb had 6 O at 1.88 to 2.14 Å. At a charge of −2, with one unpaired electron and 73% of the atoms' spin on one Ni, it has 6 O at 1.89 to 2.10 Å, where Nb had 6 O at 1.88 to 2.14 Å. At a charge of −4, with three unpaired electrons and 52% of the atoms' spin on one Ni, it has 6 O at 2.01 to 2.09 Å, where Nb had 6 O at 1.88 to 2.14 Å. At a charge of −1, it has 6 O at 1.87 to 1.94 Å, where Nb had 6 O at 1.88 to 2.14 Å. At a charge of +2, with one unpaired electron and 55% of the atoms' spin on one O, it has 6 O at 1.81 to 1.87 Å, where Nb had 6 O at 1.88 to 2.14 Å, and lies 0.5 Å off the site, and one O atom has moved 1.0 Å off its site, and two O have formed a bond of 1.38 Å.", "Formation energy, not settled: 1.58 eV with the Fermi level in mid-gap (−0.20 eV at the valence-band top and −6.17 eV at the conduction-band bottom), under the conditions of growth that favour the defect most, with chemical potentials, counted from the elements at 0 K, of −1.23 eV for Ni and −7.71 eV for Nb, in equilibrium with O₂ gas at 1000 K and 1 bar, solid Li₃NbO₄ from the Materials Project and solid NiO from the Materials Project. Where the energy is below zero, the defect would form until it had moved the Fermi level.", "At a charge of −2 the defect can capture an electron from the conduction-band bottom, which frees 2.73 eV. Its luminescence isn't settled, since its levels aren't, so these numbers are only for information. The atoms then move, by 1.6 amu^½ Å in mass-weighted distance, and give 1.01 eV to phonons, so the emission peaks at 1.72 eV. Of that relaxation, 0.42 eV is the correction for the cell's size, mostly for the ions' polarisation beyond it. The motion and its forces are only those within the cell. By the forces that set off that motion, the phonons' mean energy is 79 meV, and so the Huang–Rhys factor is 13. That makes the band 0.66 eV wide at half its height in the cold, and 0.70 eV at 300 K. The two states' parabolas cross 0.73 eV up, which is the classical barrier to capture without light. Any error in HSE06's gap passes into these energies.", "Where Ni has a partly filled d or f shell, its levels are less sure, since r²SCAN misplaces such a shell. That near the conduction-band bottom, and at so high a charge, (−3/−4) may not lie in the gap at all, given the error of the correction for the cell's size.", "These further numbers aren't settled. A state at a charge of +1 isn't counted, since the run of another spin didn't settle. If it is counted, then by r²SCAN's own states, at +3, +2, +1, 0, −1, −2, −3 and −4, (+2/+1) lies 1.37 eV above the valence-band top, and (+1/−1) lies 1.55 eV above the valence-band top.", "No functional gave this defect settled charges or levels, so there are none to compare."]}, "run_times": {"this_property": ["Our DFT code, r²SCAN single point (10 atoms, 108 k-points): 6 s on 4 vCPUs (AMD EPYC).", "Our DFT code, HSE06 single point with band energies (10 atoms, 4×4×4 k-mesh, bands at 5 k-points): 23 s on 16 vCPUs (AMD EPYC).", "Our DFT code, r²SCAN single point with band energies (10 atoms, 6×6×6 k-mesh, bands at 4 k-points): 8 s on 4 vCPUs (AMD EPYC).", "Our DFT code, r²SCAN DFPT Γ-point phonons, permittivity and Born charges with their ground state (10 atoms, 108 k-points, further k-points of its own for the field's response): 26 s on 4 vCPUs (AMD EPYC 9R45).", "pydefect, finite-size charge corrections, 61 runs: 2 to 4 s each on 4 vCPUs, summing to 2.2 min.", "Its runs, timed or not, include those on the perfect crystal, and any on an element, but not those behind its hull of competing phases."]}}